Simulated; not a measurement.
{"formula": "K4HgPu3O12", "space_group": "P-1", "property": "magnetic ordering temperature, exchange couplings and magnons", "method": {"name": "r²SCAN+U (U = 1 eV on Pu) fit to collinear orders' energies, with a classical Monte Carlo", "program": "The DFT code and UppASD 6.0.2", "known_error": "Our tests had too few crystals with such spins to give its error."}, "notes": ["The couplings are from the energies of collinear orders, with the relaxed crystal held. 24 runs were made, in cells of up to 80 atoms. The k-meshes have 8 to 16 points.", "The Curie–Weiss temperature is much rougher than an ordering temperature, and can have the wrong sign where couplings compete.", "With the same couplings, quantum spins S would have mean-field and Curie–Weiss temperatures (S + 1)/S times as large as these classical ones.", "With a U the couplings and magnons may still be too strong. Classical spins order too low, which can hide that in the temperature.", "An element's sites are numbered as they come in the structure.", "The remaining notes are on the crystal's structure and ground state.", "An order of f orbitals can distort a crystal far more here than it really does.", "With spin–orbit coupling a gap in r²SCAN+U is usually too narrow, so it needn't be nearer the real one than the gap without.", "r²SCAN+U can choose the wrong magnetic order, or give one to a crystal that really has none."], "caution": "Some of these results are doubtful; see the notes after them.", "structure": {"cell": {"a": 7.375, "b": 7.386, "c": 7.389, "alpha": 109.15, "beta": 110.15, "gamma": 109.05}, "sites": [["K", "1a", 0, 0, 0], ["K", "1e", 0.5, 0.5, 0], ["K", "1f", 0.5, 0, 0.5], ["K", "1g", 0, 0.5, 0.5], ["Hg", "1b", 0, 0, 0.5], ["Pu", "1c", 0, 0.5, 0], ["Pu", "1d", 0.5, 0, 0], ["Pu", "1h", 0.5, 0.5, 0.5], ["O", "2i", 0.0034, 0.7305, 0.2131], ["O", "2i", 0.2473, 0.4982, 0.2595], ["O", "2i", 0.2563, 0.74, 0.9969], ["O", "2i", 0.2592, 0.9887, 0.7592], ["O", "2i", 0.289, 0.288, 0.5176], ["O", "2i", 0.4858, 0.2316, 0.237]], "relaxed_in": "r²SCAN+U (U = 1 eV on Pu)", "starting_structure": "a calculated one from the Alexandria database"}, "values": {"neel_temperature_K": null}, "ground_state": {"method": "r²SCAN+U", "program": "dft", "energy_above_hull_meV_per_atom": 43, "magnetic_order": "antiferromagnetic"}, "notes_on_the_results": {"notes": ["Because of the f moments of Pu, none of the figures below is given as a value.", "They are fitted to E = −Σ J e·e over pairs of unit vectors, so a positive J favours parallel spins. There are 16 couplings, out to 7.4 Å, which take in those of longer bonds. Of the couplings, 8 are too small to tell from none, and taken as none. The fit has no separate term for 5 bonds within that reach, the shortest at 7.39 Å, so their couplings are either missing or taken in by others. The fit misses the energies by 0.48 meV per spin, where those energies span 24 meV per spin. With only 7 of the couplings it misses by 0.71, so the others may be standing in for something else, and the results are rough. The spins are Pu3 2.0, Pu1 2.0 and Pu2 2.0 μB, by the orders' net moments. Spin–orbit coupling is left out, and the functional describes the f moments of Pu badly, so what follows may be far from the truth.", "The chief couplings in meV, each with the first atom's number of such neighbours and how their spins lie: Pu3–Pu1 +3.84 (2 at 4.23 Å, opposed), −0.78 (2 at 6.05 Å, parallel); Pu3–Pu2 +3.06 (2 at 4.28 Å, parallel), −2.87 (2 at 6.02 Å, opposed), −2.43 (2 at 6.02 Å, opposed); Pu1–Pu2 +5.05 (2 at 4.28 Å, parallel), −2.80 (2 at 6.02 Å, opposed), −2.15 (2 at 6.02 Å, opposed).", "All of one atom's couplings add up to: Pu3 +7.49, Pu1 +10.8, Pu2 +36.7 meV. In such a sum each counts as positive where it favours this order. In the model, parallel spins lie 8.6 meV per spin above this order, with the structure held.", "This order isn't quite stable in the model, but cooling it in UppASD finds nothing that is lower by a thousandth of its energy.", "In a classical Monte Carlo (UppASD) it orders at 59 K, against 85 K in mean field. The Curie–Weiss temperature is +4.7 K for these classical spins.", "Since this order isn't stable in the model, it has no magnons.", "The remaining notes are on the crystal's structure and ground state.", "The crystal's relaxation began in space group Im-3m with 20 atoms in the primitive cell, and didn't keep that symmetry.", "The ground state's moments on plutonium are the spins alone, without the orbital moments that spin–orbit coupling brings. The real moments on plutonium, and their order, may be quite different, or they may vanish.", "The ground state's band edges weren't searched for again with spin–orbit coupling, so its gap with that may be too wide."]}, "run_times": {"this_property": ["r²SCAN+U single point, 24 runs (spin-polarised): from 83 s (40 atoms, 16 k-points) to 8.2 min (80 atoms, 12 k-points) on 16 vCPUs, summing to 92 min.", "UppASD, classical Heisenberg Monte Carlo temperature scan with the model's ground state (6 spins and 32 couplings per cell, supercells of some thousands of spins): 29 s on 16 vCPUs (AMD EPYC).", "Together these used 25 vCPU-hours."]}}